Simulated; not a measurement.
{"formula": "C14H12BF2NO2", "space_group": "Cc", "property": "spin–orbit splittings at the band edges", "method": {"name": "r²SCAN with spin–orbit coupling", "program": "dft", "known_error": "In our tests on 11 semiconductors with no atom heavier than tellurium, r²SCAN's split-off energies were typically 5% under the measured ones (in Carrier and Wei, arXiv:cond-mat/0403409), while its gaps are usually too narrow, and its spin splittings have had only one test against measurement (Sakano et al., arXiv:1205.3005)."}, "notes": ["The bands, and so the gap, were made self-consistent with spin–orbit coupling, with no atom moved.", "Coordinates of k are in the reciprocal axes of the conventional cell.", "The remaining notes are on the crystal's structure and ground state.", "In a crystal of molecules, the gap in r²SCAN+rVV10 was typically 35 to 45% narrower than by G₀W₀ in our tests."], "structure": {"cell": {"a": 18.853, "b": 6.193, "c": 12.678, "beta": 125.51}, "sites": [["C", "4a", 0, 0.033, 0], ["C", "4a", 0.0369, 0.1873, 0.3783], ["C", "4a", 0.0472, -0.0061, 0.4453], ["C", "4a", 0.0799, 0.2123, 0.3192], ["C", "4a", 0.1027, 0.169, 0.955], ["C", "4a", 0.135, 0.0501, 0.3313], ["C", "4a", 0.1471, 0.1403, 0.8997], ["C", "4a", 0.225, 0.3273, 0.6991], ["C", "4a", 0.318, 0.3691, 0.5908], ["C", "4a", 0.3154, 0.4663, 0.1639], ["C", "4a", 0.3583, 0.271, 0.1817], ["C", "4a", 0.3637, 0.401, 0.5371], ["C", "4a", 0.4038, 0.2403, 0.1287], ["C", "4a", 0.4075, 0.4055, 0.0568], ["H", "4a", -0.0001, 0.1895, 0.0385], ["H", "4a", 0.0712, 0.3606, 0.2676], ["H", "4a", 0.1101, 0.3158, 1.0071], ["H", "4a", 0.1705, 0.0736, 0.2887], ["H", "4a", 0.1776, 0.298, 0.5956], ["H", "4a", 0.1917, 0.2633, 0.9106], ["H", "4a", 0.1906, 0.355, 0.7429], ["H", "4a", 0.2689, 0.1894, 0.7444], ["H", "4a", 0.2846, 0.2173, 0.5743], ["H", "4a", 0.356, 0.1458, 0.2392], ["H", "4a", 0.3636, 0.2756, 0.4775], ["H", "4a", 0.4381, 0.0898, 0.1457], ["B", "4a", 0.4659, 0.1413, 0.9651], ["O", "4a", 0.2726, 0.4793, 0.22], ["O", "4a", 0.4859, 0.1557, 0.8707], ["N", "4a", 0.457, 0.3739, 0.0062], ["F", "4a", 0.0335, 0.4648, 0.5773], ["F", "4a", 0.3888, 0.0284, 0.9114]], "relaxed_in": "r²SCAN+rVV10", "starting_structure": "a measured one from the Crystallography Open Database"}, "values": {"r²SCAN_gap_without_the_coupling_eV": 2.24, "r²SCAN_gap_with_the_coupling_eV": 2.24, "valence_top_at": "zone-boundary point k = (1, 0, 0)", "conduction_bottom_at": "near k = (1, 0.33, 0)", "valence_spin_splitting_meV": 0, "valence_spin_splitting_coefficient_α_eV_Å": "under 0.05", "conduction_spin_splitting_meV": 0}, "ground_state": {"method": "r²SCAN+rVV10", "program": "dft", "energy_above_hull_meV_per_atom": 203, "magnetic_order": "none"}, "notes_on_the_results": {"notes": ["Without the coupling, neither edge is a threefold level that lies clear of the other bands, so no split-off energy is given.", "Spins at the valence edge: the band's two branches lie within 1 meV of each other. Near the zone-boundary point k = (1, 0, 0) they have no splitting that is linear in k, or one with a coefficient under 0.05 eV Å.", "Spins at the conduction edge: the band's two branches lie within 1 meV of each other. The edge is a valley away from the k-points at which time reversal makes them meet, so it has no linear coefficient.", "The remaining notes are on the crystal's structure and ground state.", "Its volume ends 7% smaller than in the measured structure from which it began. The calculation leaves out thermal and zero-point expansion."]}, "run_times": {"this_property": ["r²SCAN single point, 2 runs (64 atoms): 10 s (24 k-points) and 19 s (72 k-points) on 16 vCPUs (AMD EPYC).", "r²SCAN single point with band energies, 2 runs (64 atoms, 24 k-points): 21 s (bands at 46 k-points) and 39 s (bands at 62 k-points) on 16 vCPUs (AMD EPYC).", "r²SCAN+SOC single point with band energies (64 atoms, 24 k-points, with a search for the band edges over many further k-points): 1.8 min on 16 vCPUs (AMD EPYC).", "Together these used 53 vCPU-minutes."]}}